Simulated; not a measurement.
{"formula": "Rb3Sc2US6", "space_group": "C2/m", "property": "magnetic ground state among collinear orders", "method": {"name": "r²SCAN+rVV10", "program": "dft", "known_error": "On compounds of Ce, Yb and the actinides in our tests, it told rightly whether a magnet has a net moment or is an antiferromagnet in 29 of 41, and gave moments to 30 of 43 that have no magnetic order. Its competing phases and elements may have used any of our builds. Put on one zero, their energies agreed within 0.13 meV per atom in nine of ten, but about one magnetic run in fifty ended in another state."}, "notes": ["The moments are spins alone, and a site's is that within a sphere whose radius is about 0.4 of its atom's shortest bond.", "The values with spin–orbit coupling rest on a further run, with no atom moved and the spins started along c. All the others leave it out. A small change in an actinide's spin doesn't show that the coupling matters little.", "A partly filled 5f shell has several states in r²SCAN, and a calculation can end in one that is up to 0.1 eV per atom above the lowest, with another gap and another ranking of the magnetic orders.", "The moments on uranium are the spins alone, without the orbital moment, which opposes the spin and is usually as large or larger. The real moments on uranium, and their order, may be quite different, or they may vanish.", "r²SCAN puts the filled 5f levels of uranium too high and the empty ones too low, so the real gap may be much wider than r²SCAN's."], "caution": "Some of these results are doubtful; see the notes after them.", "values": {"magnetic_order": "ferromagnetic", "kind_of_order_is_decided_in_this_method": false, "net_moment_μB_per_formula_unit": 3.0, "magnetisation_T": 0.11, "site_moments_μB": {"Sc": 0.07, "U": 2.47}, "with_spin_orbit": {"sizes_of_spin_moments_μB": {"U": 2.33}, "net_spin_moment_μB_per_formula_unit": 2.86}, "without_it_on_the_same_k_points": {"sizes_of_spin_moments_μB": {"U": 2.47}, "net_spin_moment_μB_per_formula_unit": 3.0}, "list_of_orders": [{"order": "parallel spins", "energy_meV_per_magnetic_atom": 0}, {"order": "spins opposed in none of the U–U pairs at 6.83 Å and all at 7.92 Å", "energy_meV_per_magnetic_atom": 0.3}, {"order": "spins opposed in 2/3 of the U–U pairs at 6.83 Å and all at 7.92 Å", "energy_meV_per_magnetic_atom": 2.0}, {"order": "spins opposed in 2/3 of the U–U pairs at 6.83 Å and none at 7.92 Å", "energy_meV_per_magnetic_atom": 2.6}]}, "structure": {"cell": {"a": 6.832, "b": 11.832, "c": 7.923, "beta": 106.74}, "sites": [["Rb", "2a", 0, 0, 0], ["Rb", "4g", 0, 0.3363, 0], ["Sc", "4h", 0, 0.1669, 0.5], ["U", "2d", 0, 0.5, 0.5], ["S", "4i", 0.2118, 0, 0.688], ["S", "8j", 0.2386, 0.3245, 0.6892]], "relaxed_in": "r²SCAN+rVV10", "starting_structure": "a calculated one from the Alexandria database"}, "ground_state": {"method": "r²SCAN+rVV10", "program": "dft", "energy_above_hull_meV_per_atom": 13}, "notes_on_the_results": {"notes": ["By their coarse meshes of k-points, the list's energies can be several meV off.", "The magnetic order is undecided, since the lowest states are too close to rank with confidence. One of them has opposed spins and no net moment, and the values are for another.", "This is the lowest state found from eight collinear starts. The list's distances and energies, per U, are from rougher runs with fewer k-points, on the structure relaxed from parallel spins. With the full k-points, and relaxed only where that promised a gain, the best other state lies 0.3 meV per U higher. The list leaves out further states, from +8.6 up."]}}